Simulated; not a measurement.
{"formula": "Zn3Rh3O8", "space_group": "R-3m", "property": "band gap", "method": {"name": "HSE06, without phonons or spin–orbit coupling", "program": "dft", "known_error": "In our tests HSE06 left no gap in two magnets that are measured to have one of about 1 eV or more."}, "notes": ["The calculation keeps the crystal's symmetry, so it could miss a gap that needs orbitals or charges to order, or atoms to pair.", "Spin–orbit coupling, which is left out, can open a gap in a partly filled 4d or 5d shell.", "An atomic sphere holds only a third to three quarters of a 4d or 5d ion's spin.", "The remaining notes are on the crystal's structure and ground state.", "Without a U, r²SCAN can turn an insulating oxide or halide with moments into a metal.", "r²SCAN can give a metal moments that are too large, or that the real one lacks, and can choose the wrong order."], "caution": "The crystal's structure or ground state is in some doubt; see the notes after the results.", "structure": {"cell": {"a": 6.061, "c": 14.441}, "sites": [["Zn", "3a", 0, 0, 0], ["Zn", "6c", 0, 0, 0.3812], ["Rh", "9d", 0.5, 0, 0.5], ["O", "6c", 0, 0, 0.241], ["O", "18h", 0.1554, 0.8446, 0.0901]], "relaxed_in": "r²SCAN", "starting_structure": "a calculated one from the Alexandria database"}, "values": {"band_gap_eV": 0.0, "sizes_of_the_largest_moments_within_atomic_spheres_μB": {"Rh": 0.19}}, "ground_state": {"method": "r²SCAN", "program": "dft", "energy_above_hull_meV_per_atom": 9, "band_gap_eV": 0.0, "magnetic_order": "antiferromagnetic", "kind_of_order_is_decided_in_this_method": false}, "notes_on_the_results": {"notes": ["The bands touch, cross or nearly do, so any gap is under 0.05 eV.", "The band edges aren't followed once the gap has closed, so how far the bands overlap or have crossed is unknown.", "The remaining notes are on the crystal's structure and ground state.", "The magnetic order is undecided, since the lowest states are too close to rank with confidence."]}, "run_times": {"this_property": ["HSE06 single point with band energies (28 atoms, 49 k-points, bands at 4 k-points, spin-polarised): 2.3 min on 16 vCPUs (AMD EPYC).", "PBEsol+U single point (28 atoms, 16 k-points, spin-polarised): 9 s on 4 vCPUs (AMD EPYC).", "HSE06 single point (28 atoms, 49 k-points, spin-polarised): 56 s on 16 vCPUs (AMD EPYC).", "Together these used 52 vCPU-minutes."]}}